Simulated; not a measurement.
{"formula": "KTiO(AsO4)", "space_group": "Pna2_1", "property": "relaxed structure and ground state", "method": {"name": "r²SCAN+rVV10", "program": "dft", "in_general": "The crystal is relaxed with density functional theory in a plane-wave PAW code, using r²SCAN+rVV10, with spin. That is r²SCAN, a meta-GGA functional, with the nonlocal rVV10 term for dispersion forces. DFT starts from a learned potential's guess (PET-MAD or PET-OMat) where that lies near the starting structure, and from the starting structure too where the guess goes far. A few collinear magnetic orders are tried wherever a moment survives, and the relaxation keeps the starting symmetry unless such an order lowers it. All this is at 0 K, for perfectly ordered crystals, without zero-point energy, spin–orbit coupling or a Hubbard U."}, "values": {"volume_Å3_per_atom": 14.38, "density_g_per_cm3": 3.49, "formation_energy_eV_per_atom": -2.39, "cohesive_energy_eV_per_atom": 5.28, "band_gap_eV": 3.6, "least_direct_gap_eV": 3.6, "magnetic_order": "none"}, "structure": {"cell": {"a": 13.076, "b": 6.555, "c": 10.734}, "sites": [["K", "4a", 0.1096, 0.1979, 0], ["K", "4a", 0.1237, 0.7781, 0.2548], ["Ti", "4a", 0.1264, 0.5068, 0.5594], ["Ti", "4a", 0.2454, 0.7662, 0.8116], ["As", "4a", 0.0022, 0.3303, 0.3043], ["As", "4a", 0.1808, 0.0093, 0.5531], ["O", "4a", 0.0046, 0.5374, 0.6695], ["O", "4a", 0.0114, 0.5003, 0.4193], ["O", "4a", 0.0985, 0.8288, 0.8262], ["O", "4a", 0.1067, 0.1802, 0.2873], ["O", "4a", 0.1044, 0.2089, 0.583], ["O", "4a", 0.1067, 0.8083, 0.5171], ["O", "4a", 0.2171, 0.562, 0.6769], ["O", "4a", 0.2192, 0.4574, 0.4265], ["O", "4a", 0.2375, 0.5406, 0.9317], ["O", "4a", 0.2407, 0.4687, 0.1755]], "relaxed_in": "r²SCAN+rVV10", "starting_structure": "a measured one from the Crystallography Open Database", "before_relaxation": {"space_group": "Pna2_1", "cell": {"a": 13.13, "b": 6.581, "c": 10.781}, "sites": [["K", "4a", 0.1075, 0.1977, 0], ["K", "4a", 0.1227, 0.7802, 0.2568], ["Ti", "4a", 0.1256, 0.5058, 0.5689], ["Ti", "4a", 0.2472, 0.7678, 0.819], ["As", "4a", 0.0019, 0.3304, 0.3113], ["As", "4a", 0.1814, 0.0065, 0.5592], ["O", "4a", 0.0066, 0.5341, 0.6784], ["O", "4a", 0.0129, 0.4948, 0.4274], ["O", "4a", 0.0988, 0.8262, 0.8311], ["O", "4a", 0.1061, 0.1822, 0.2926], ["O", "4a", 0.1057, 0.2065, 0.5872], ["O", "4a", 0.1081, 0.8057, 0.5229], ["O", "4a", 0.2177, 0.5555, 0.6813], ["O", "4a", 0.2206, 0.4569, 0.4313], ["O", "4a", 0.238, 0.5414, 0.9376], ["O", "4a", 0.2404, 0.4648, 0.18]]}}, "measured": ["Measured at an unlisted temperature: a = 13.130 Å, b = 6.581 Å and c = 10.781 Å (Mayo et al., Acta Crystallographica B, 1994; COD 2101228). The relaxed volume is 1.2% smaller. In the measured cell, the relaxed fractional coordinates put every atom within 0.07 Å of its measured place."], "notes_on_the_results": {"notes": ["Relaxed KTiO(AsO₄): space group Pna2_1, 64 atoms in the primitive cell, 14.38 Å³ per atom, 3.49 g/cm³", "Neighbours: K1 has 9 O at 2.68 to 3.10 Å. K2 has 9 O at 2.67 to 3.51 Å [3 more O at 3.94 to 4.03 Å]. Ti1 and Ti2 have 6 O at 1.77 to 2.13 Å [TiO₆ octahedron, uneven bonds, angles 77 to 102°]. As1 and As2 have 4 O at 1.67 to 1.70 Å [AsO₄ tetrahedron, angles 104 to 115°]. O1, O2, O6 and O9 have 1 As at 1.67 to 1.70 Å, 1 Ti at 1.96 to 2.13 Å (As–O–Ti 124 to 129°) and 2 K at 2.68 to 3.14 Å. O3 has 1 As at 1.70 Å, 1 Ti at 1.97 Å (As–O–Ti 128°) and 1 K at 3.06 Å. O4 and O10 have 1 As at 1.69 Å, 1 Ti at 1.98 to 2.03 Å (As–O–Ti 126 to 129°) and 2 K (1 at 2.67 to 2.68 and 1 at 3.09 to 3.10 Å). O5 has 1 As at 1.68 Å, 1 Ti at 1.99 Å (As–O–Ti 131°) and 1 K at 3.51 Å. O7 has 2 Ti at 1.77 and 2.01 Å (141° apart) and 2 K at 2.91 and 3.09 Å. O8 has 2 Ti at 1.82 and 1.90 Å (142° apart) and 2 K at 2.85 and 3.06 Å. The shortest K–As distance is 3.38 Å, Ti–Ti 3.52 Å, K–Ti 3.68 Å and K–K 3.88 Å.", "Formation energy: −2.390 eV per atom, from bcc K (space group Im-3m), ω-Ti (space group P6/mmm, lower in r²SCAN+rVV10 than its usual form), grey As (space group R-3m) and O₂ molecules.", "Magnetism: no moments survive from a start with parallel spins.", "Band gap (r²SCAN+rVV10): 3.60 eV, direct, at Γ."]}, "run_times": {"this_calculation": ["The learned potential PET-MAD, first guess at the structure, which DFT may not use (64 atoms): 21 s on 4 vCPUs (AMD EPYC).", "r²SCAN+rVV10 single point, 2 runs (64 atoms): 47 s (54 k-points) and 52 s (12 k-points, spin-polarised) on 16 vCPUs.", "r²SCAN+rVV10 relaxation (64 atoms, 12 k-points, 8 steps): 55 s on 16 vCPUs (Intel Xeon).", "r²SCAN+rVV10 single point with band energies, 2 runs (64 atoms, 12 k-points): 50 s (bands at 15 k-points) and 52 s (bands at 39 k-points) on 16 vCPUs.", "Together these used 70 vCPU-minutes."]}}